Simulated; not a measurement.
{"formula": "Sc4SnGeC2", "space_group": "P-6m2", "property": "Mössbauer parameters", "of": {"nucleus": "119Sn"}, "method": {"name": "r²SCAN", "program": "dft", "known_error": "In our tests its isomer shifts missed 27 measured ones by 0.12 mm/s on average, and its splittings were typically a quarter off, and too large for tin(II)."}, "notes": ["The parameters are for atoms at rest. Velocities are for the γ ray of 23.87 keV. The splitting has the sign of eQVzz, for the excited level's tabulated quadrupole moment Q of −132 mb (Stone, IAEA, INDC(NDS)-0833, 2021).", "The isomer shift is against CaSnO₃ or SnO₂, from the density at the nucleus by a straight line that is fitted to the measured shifts of 27 sites. How well it ranks similar crystals hasn't been tested.", "Spin–orbit coupling is left out, which can move the gradients at and beside Sn. In our tests it moved some heavy elements' by next to nothing, and Bi's in Bi₂Se₃ by over half."], "structure": {"cell": {"a": 3.352, "c": 14.347}, "sites": [["Sc", "2g", 0, 0, 0.3462], ["Sc", "2h", "1/3", "2/3", 0.1759], ["Sn", "1a", 0, 0, 0], ["Ge", "1d", "1/3", "2/3", 0.5], ["C", "2i", "2/3", "1/3", 0.2587]], "relaxed_in": "r²SCAN", "starting_structure": "a calculated one from the Open Quantum Materials Database"}, "values": {"sites": {"Sn": {"isomer_shift_mm_per_s": 2.24, "quadrupole_splitting_mm_per_s": 3.15, "Vzz_1e21_V_per_m2": -37.9, "asymmetry": 0, "Vzz_axis": "along c"}}}, "ground_state": {"method": "r²SCAN", "program": "dft", "energy_above_hull_meV_per_atom": 14, "magnetic_order": "none"}, "notes_on_the_results": {"notes": ["By Löwdin's projections, Sn's valence shell holds 1.55 s and 2.96 p electrons, of which the p orbital along the axis of Vzz holds 1.35 electrons, and the two across it 0.81 each on average. These counts move charge from anions to cations, so they compare only between sites with like neighbours, and to about 0.03 electron. In our tests such counts followed large changes of a gradient, but not always those of about 10%. In a few test crystals an s electron was worth about +3.6 mm/s of shift, and a p electron −0.4."]}, "run_times": {"this_property": ["r²SCAN single point with electric field gradients (8 atoms, 3,456 k-points): 19 s on 16 vCPUs (AMD EPYC).", "r²SCAN single point with electric field gradients (8 atoms, 1,805 k-points): 24 s on 4 vCPUs (AMD EPYC).", "r²SCAN single point (8 atoms, 900 k-points): 25 s on 4 vCPUs (AMD EPYC).", "Together these used 8.3 vCPU-minutes."]}}